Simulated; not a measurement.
{"formula": "CoU2F10·8H2O", "space_group": "P2_1/c", "property": "Bader charges", "method": {"name": "r²SCAN+U+rVV10 (U = 2.3 eV on Co), with Bader's analysis of the density", "program": "our DFT code", "known_error": "In our tests on over 100 crystals, our DFT code's and VASP's mean charges of an element differed by 0.01 e in the median, and by about 0.3 e at most, in perchlorates, where our DFT code's match a calculation with all the electrons."}, "notes": ["A Bader charge is not an oxidation state: in a salt it's usually smaller, and in an alloy it also counts how the atoms share the space.", "Our own script averages the atoms' charges, and gives any maximum of the density on a bond between two like atoms of a non-metal or metalloid to those atoms.", "The values leave out spin–orbit coupling.", "The remaining notes are on the crystal's structure and ground state.", "A partly filled 5f shell has several states in r²SCAN, and a calculation can end in one that is up to 0.1 eV per atom above the lowest, with another gap and another ranking of the magnetic orders.", "The ground state's moments on uranium are the spins alone, without the orbital moments that spin–orbit coupling brings. The real moments on uranium, and their order, may be quite different, or they may vanish.", "r²SCAN puts the filled 5f levels of uranium too high and the empty ones too low, so the real gap may be much wider than r²SCAN's, as it was by 1.5 to 2 eV in our tests of three dioxides.", "With spin–orbit coupling a gap in r²SCAN+U+rVV10 is usually too narrow, so it needn't be nearer the real one than the gap without.", "r²SCAN+U+rVV10 can choose the wrong magnetic order, or give one to a crystal that really has none."], "caution": "The crystal's structure or ground state is in some doubt; see the notes after the results.", "structure": {"cell": {"a": 10.943, "b": 6.993, "c": 8.783, "beta": 94.53}, "sites": [["Co", "2a", 0, 0, 0], ["U", "4e", 0.4532, 0.1554, 0.8234], ["O", "4e", 0.0258, 0.2193, 0.4304], ["O", "4e", 0.1054, 0.6212, 0.3317], ["O", "4e", 0.165, 0.0221, 0.1333], ["O", "4e", 0.2125, 0.5668, 0.9602], ["H", "4e", 0.0225, 0.6746, 0.1617], ["H", "4e", 0.0975, 0.1364, 0.4465], ["H", "4e", 0.1464, 0.7382, 0.3759], ["H", "4e", 0.1691, 0.5271, 0.3129], ["H", "4e", 0.1866, 0.1417, 0.1864], ["H", "4e", 0.2402, -0.0175, 0.0899], ["H", "4e", 0.2582, 0.5929, 0.0576], ["H", "4e", 0.2772, 0.5368, 0.8936], ["F", "4e", 0.2521, 0.1666, 0.7864], ["F", "4e", 0.3847, 0.5651, 0.4979], ["F", "4e", 0.3848, 0.64, 0.2028], ["F", "4e", 0.3969, 0.0232, 0.2875], ["F", "4e", 0.4307, 0.2067, 0.5624]], "relaxed_in": "r²SCAN+U+rVV10 (U = 2.3 eV on Co)", "starting_structure": "a measured one from the Crystallography Open Database"}, "values": {"mean_charges_e": {"Co": 1.49, "U": 2.91, "O": -1.25, "H": 0.64, "F": -0.76}, "mean_basin_volumes_Å3": {"Co": 9.3, "U": 14.9, "O": 16.8, "H": 1.7, "F": 13.2}}, "ground_state": {"method": "r²SCAN+U+rVV10", "program": "our DFT code", "energy_above_hull_meV_per_atom": 0, "magnetic_order": "ferrimagnetic", "kind_of_order_is_decided_in_this_method": false}, "notes_on_the_results": {"notes": ["The remaining notes are on the crystal's structure and ground state.", "The magnetic order is undecided, since the lowest states are too close to rank with confidence.", "An earlier run with moments ended about 22 meV per atom below the ground state that is given, in a state of the electrons that the final runs didn't find again. So the crystal's energy is probably too high by about that, and the differences between its magnetic orders are in doubt.", "The ground state's band edges weren't searched for again with spin–orbit coupling, so its gap with that may be too wide."]}, "run_times": {"this_property": ["Our DFT code, r²SCAN+U+rVV10 single point with Bader charges (74 atoms, 72 k-points, spin-polarised): 12 min on 16 vCPUs (AMD EPYC)."]}}